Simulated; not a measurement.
{"material": "amorphous LaAlO₃", "defect": "H in place of O", "method": "These results are calculated by density functional theory, in the hybrid HSE06 unless a key names another functional. The film is modelled by 6 periodic cells, with no surface, which were chosen from 8 for a low energy and a wide gap. First the learned potential PET-MAD-S 1.6 quenched them from the melt at about 60 K/ps, with springs to keep hot anions from pairing. r²SCAN then aged each by keeping whichever of over 100 local disturbances lowered it, and r²SCAN+rVV10 relaxed it to zero stress. Plain r²SCAN then relaxed its atoms once more. Each site is a random O atom of a cell. The film only relaxes about the defect, and isn't melted or annealed with it, so an impurity that was there during growth may be bonded otherwise. Our plane-wave PAW DFT code relaxed each charge at fixed volume and spin, first in r²SCAN (500 eV) from distorted starts and from the neighbouring charges' structures, and then in HSE06 (450 eV) from the best of those, at the k-point (¼, ¼, ¼), with Γ too for the band edges. Spin–orbit coupling and zero-point motion are left out. Charged cells have Kumagai and Oba's correction, and vertical levels that of Gake et al., both in our own code, with the film's dielectric constants from perturbation theory in r²SCAN, at Γ in one to three of its cells.", "known_error": "In our tests, mostly on vacancies, H and main-group guests in oxides and nitrides, a site's thermodynamic level in HSE06 moved by 0.05 eV in VASP at the same structures (root mean square), by 0.2 in a cell four times as large, and by 0.2 with 60% more starts, which moved a mean of six sites by 0.1. Most hardly moved, and a few by 1 eV or more. Those starts moved HSE06's vertical levels by 0.4 eV, and formation energies in both HSE06 and r²SCAN by 0.2, apart from two sites in Si₃N₄. Where we compared them, HSE06's gaps of such cells lay from about 1.5 eV under measured ones (SiO₂ and AlN) to about 1 over (Nb₂O₅), so whether a level near an edge is in a real film's gap isn't settled.", "check_against_measurements": "In HSE06, eleven vertical levels in amorphous oxides were 0.9 eV from measured absorption, photoemission and detrapping energies (root mean square), which misses our bar of 0.6, though an absorption also has the attraction that these leave out. The error in a change was 1.2 eV, against 2.1 for predicting none. HSE06's thermodynamic levels in two silicate glasses failed against redox potentials in melts: under 80% of pairs were in order, and changes were worse than predicting none. A melt compensates each charge and these cells don't, and the errors follow the defect's charge, by about 1 eV for each unit.", "definitions": "A level is the Fermi level at which two relaxed charges are equal in energy, whatever barrier lies between them. A vertical level keeps the atoms of its first charge, and has no attraction between electron and hole. Each method's edges are its own highest filled and lowest empty levels of the same cell with nothing added. They can be tail states, and they and the film's own traps can lie on the miscoordinated atoms that a fast quench leaves. U is the level at which a charge gains an electron less that at which it loses one. It is given only at sites where every carrier is on or beside the defect, so its mean needn't be the difference of the mean levels. A carrier counts as spread if under about half of it lies in a sphere of 15 atoms' volume. So small a cell can't hold a shallow, hydrogen-like state. A state with no unpaired electron is spin-restricted. Each method has its own state of each charge, which is the lowest that it found, except that one with a spread carrier has to be 0.7 eV lower to count, and one with a carrier trapped elsewhere 0.5 eV. Charges that weren't tried can be lower, as the film itself can trap further carriers. A bond is any contact within 0.45 Å of the covalent radii's sum that no third atom bridges at over 80°. Formation energies have the Fermi level at the method's own valence edge, and exchange atoms with H₂ molecules and O₂ molecules. They leave out what the glass itself gained, where undoing the defect shows a gain.", "charges_tried": ["+1", "0", "−1"], "sites": 6, "levels": [{"charges": "+1/0", "above_valence_edge_in_hse06_ev": {"mean": 4.78, "standard_deviation": 0.18, "sites": 6}, "below_conduction_edge_in_hse06_ev": {"mean": 0.49, "standard_deviation": 0.14, "sites": 6}, "above_valence_edge_by_site_in_hse06_ev": [4.5, 4.97, 4.81, 4.95, 4.77, 4.65], "above_valence_edge_where_all_carriers_are_on_or_beside_the_defect_in_hse06_ev": {"mean": 4.85, "standard_deviation": 0.11, "sites": 3}, "above_valence_edge_in_r2scan_ev": {"mean": 3.93, "standard_deviation": 0.18, "sites": 6}, "notes_on_hse06": ["At 3 of the 6 sites a carrier lies mainly on the film's atoms beyond the defect's first neighbours at charge 0, in a trap that the film has anyway or that the defect made.", "At 2 of the 6 sites the spin changes on the atoms beside the H, and hardly on the H itself."]}, {"charges": "0/−1", "above_valence_edge_in_hse06_ev": {"mean": 4.46, "standard_deviation": 0.43, "sites": 6}, "below_conduction_edge_in_hse06_ev": {"mean": 0.8, "standard_deviation": 0.44, "sites": 6}, "above_valence_edge_by_site_in_hse06_ev": [4.87, 3.73, 4.93, 4.48, 4.34, 4.43], "above_valence_edge_where_all_carriers_are_on_or_beside_the_defect_in_hse06_ev": {"mean": 4.33, "standard_deviation": 0.6, "sites": 3}, "above_valence_edge_in_r2scan_ev": {"mean": 3.77, "standard_deviation": 0.43, "sites": 6}, "notes_on_hse06": ["At 3 of the 6 sites a carrier lies mainly on the film's atoms beyond the defect's first neighbours at charge 0 and −1, in a trap that the film has anyway or that the defect made.", "At 2 of the 6 sites the spin changes on the atoms beside the H, and hardly on the H itself."]}, {"charges": "+1/−1", "above_valence_edge_in_hse06_ev": {"mean": 4.62, "standard_deviation": 0.18, "sites": 6}, "below_conduction_edge_in_hse06_ev": {"mean": 0.65, "standard_deviation": 0.17, "sites": 6}, "above_valence_edge_by_site_in_hse06_ev": [4.68, 4.35, 4.87, 4.72, 4.56, 4.54], "above_valence_edge_where_all_carriers_are_on_or_beside_the_defect_in_hse06_ev": {"mean": 4.59, "standard_deviation": 0.26, "sites": 3}, "above_valence_edge_in_r2scan_ev": {"mean": 3.85, "standard_deviation": 0.17, "sites": 6}, "notes_on_hse06": ["At 3 of the 6 sites a carrier lies mainly on the film's atoms beyond the defect's first neighbours at charge −1, in a trap that the film has anyway or that the defect made."]}], "vertical_levels": [{"from_charge": "0", "to_charge": "+1", "above_valence_edge_in_hse06_ev": {"mean": 3.39, "standard_deviation": 0.34, "sites": 3}, "below_conduction_edge_in_hse06_ev": {"mean": 1.88, "standard_deviation": 0.33, "sites": 3}, "above_valence_edge_by_site_in_hse06_ev": [null, 3.05, 3.73, null, 3.4, null], "notes_on_hse06": ["At 3 of the 6 sites there is no value, as a carrier lay away from the defect, the orbital nearest the gap wasn't the defect's, the changed state wasn't found on it, or a calculation failed. The mean leaves such sites out."]}, {"from_charge": "−1", "to_charge": "0", "above_valence_edge_in_hse06_ev": {"mean": 2.73, "standard_deviation": 0.81, "sites": 3}, "below_conduction_edge_in_hse06_ev": {"mean": 2.54, "standard_deviation": 0.79, "sites": 3}, "above_valence_edge_by_site_in_hse06_ev": [null, 1.93, 3.55, null, 2.71, null], "notes_on_hse06": ["At 3 of the 6 sites there is no value, as a carrier lay away from the defect, the orbital nearest the gap wasn't the defect's, the changed state wasn't found on it, or a calculation failed. The mean leaves such sites out."]}], "u_by_charge_in_hse06_ev": {"0": {"mean": -0.52, "standard_deviation": 0.68, "sites": 3}}, "states_in_hse06": [{"charge": "+1", "sites_where_it_is_the_lowest_of_the_charges_tried_somewhere_in_the_gap": 6, "sites_by_unpaired_electrons": {"0": 6}, "bonds_of_the_added_H": {"La": {"mean_number": 2.2, "mean_length_angstrom": 2.56}, "Al": {"mean_number": 0.8, "mean_length_angstrom": 1.69}}, "formation_energy_in_hse06_ev": {"mean": 1.1, "standard_deviation": 0.58, "sites": 6}, "formation_energy_in_r2scan_ev": {"mean": 2.07, "standard_deviation": 0.54, "sites": 6}}, {"charge": "0", "sites_by_where_its_carriers_lie": {"some trapped elsewhere in the film": 3, "on or beside the defect": 3}, "sites_where_it_is_the_lowest_of_the_charges_tried_somewhere_in_the_gap": 2, "sites_by_unpaired_electrons": {"1": 6}, "sites_by_element_with_most_spin": {"La": 4, "Al": 2}, "the_guests_spin_and_bonds_are_of": "the 3 of these sites with no carrier elsewhere", "spin_on_the_added_H_where_the_state_has_unpaired_electrons": {"mean": 0.12, "standard_deviation": 0.03, "sites": 3}, "bonds_of_the_added_H": {"La": {"mean_number": 2.7, "mean_length_angstrom": 2.54}, "Al": {"mean_number": 1.0, "mean_length_angstrom": 1.71}}, "formation_energy_in_hse06_ev": {"mean": 5.87, "standard_deviation": 0.65, "sites": 6}, "formation_energy_in_r2scan_ev": {"mean": 6.0, "standard_deviation": 0.6, "sites": 6}}, {"charge": "−1", "sites_by_where_its_carriers_lie": {"some trapped elsewhere in the film": 3, "on or beside the defect": 3}, "sites_where_it_is_the_lowest_of_the_charges_tried_somewhere_in_the_gap": 6, "sites_by_unpaired_electrons": {"0": 6}, "the_guests_spin_and_bonds_are_of": "the 3 of these sites with no carrier elsewhere", "bonds_of_the_added_H": {"La": {"mean_number": 2.7, "mean_length_angstrom": 2.34}, "Al": {"mean_number": 0.3, "mean_length_angstrom": 1.67}}, "formation_energy_in_hse06_ev": {"mean": 10.34, "standard_deviation": 0.53, "sites": 6}, "formation_energy_in_r2scan_ev": {"mean": 9.77, "standard_deviation": 0.49, "sites": 6}}], "film": {"cells": 6, "atoms_in_a_cell": {"Al": 21, "La": 21, "O": 63}, "atoms_of_all_its_cells_by_number_of_bonds_in_r2scan": {"Al": {"4": 109, "5": 17}, "La": {"5": 3, "6": 33, "7": 62, "8": 23, "9": 5}, "O": {"3": 127, "4": 239, "5": 12}}, "density_in_r2scan_rvv10_g_per_cm3": 4.96, "static_dielectric_constant_in_r2scan": 16.1, "electronic_dielectric_constant_in_r2scan": 3.51, "gap_in_hse06_ev": 5.27, "gap_in_r2scan_ev": 4.18, "cells_found_to_trap_one_hole_stably_with_nothing_added_in_hse06": "6 of 6", "level_of_that_hole_above_valence_edge_in_hse06_ev": {"mean": 0.91, "standard_deviation": 0.12, "sites": 6}, "cells_found_to_trap_one_electron_stably_with_nothing_added_in_hse06": "6 of 6", "level_of_that_electron_above_valence_edge_in_hse06_ev": {"mean": 4.81, "standard_deviation": 0.15, "sites": 6}}, "run_times": ["a batch of r²SCAN relaxations in our DFT code, 95 runs (105 atoms): 17 to 1,037 s each on 16 vCPUs (AMD EPYC, Intel Xeon).", "a batch of r²SCAN single points in our DFT code, 6 runs (105 atoms): 11 to 14 s each on 16 vCPUs (AMD EPYC).", "a batch of HSE06 relaxations in our DFT code, 37 runs (2 to 105 atoms): 13 to 2,364 s each on 16 vCPUs (AMD EPYC).", "a batch of HSE06 single points in our DFT code, 9 runs (105 atoms): 31 to 308 s each on 16 vCPUs (AMD EPYC)."]}